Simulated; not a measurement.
{"formula": "ZrNb2B4", "space_group": "Immm", "property": "optical response and colour of a metal", "method": {"name": "r²SCAN", "program": "dft", "known_error": "In our tests on 21 metals, its reflectance near 633 nm missed the measured one by 4 percentage points in the median, but by 19 to 28 in copper, TiN and AuAl₂, and in an earlier test by 38 in VN."}, "notes": ["The spectrum is that of independent particles, without local fields or spin–orbit coupling. The free electrons' damping isn't calculated, but taken as 0.1 eV. The transitions between bands are smeared by 0.1 eV, and their lifetimes, which would smooth peaks and dips, are left out.", "A reflectance is a flat surface's at normal incidence, and the colour is that of its mirror reflection in daylight. They and ε are means over polarisations. The film is free-standing and has that mean ε, and the sunlight is AM1.5G. The sphere is far smaller than the wavelength, and a value for a range is a mean over photon energy.", "The lowest plasmon is taken as the first energy at which ε₁ rises through zero with an ε₂ under 2, or under 5 if that zero is sharp. The strongest peak of energy loss can lie far higher. Over 8 eV ε₁ often grazes zero, so the plasmon can be many eV wide, and another zero could have counted. Its energy hasn't been tested against measurement."], "values": {"unscreened_plasma_energy_of_free_electrons_eV": 4.01, "least_unscreened_plasma_energy_over_polarisations_eV": 3.81, "polarisation_of_plasmon_and_onset": "along a", "lowest_plasmon_eV": 21.81, "interband_onset_eV": null, "reflectance_percent": {"450 nm": 47, "550 nm": 50, "633 nm": 55, "650 nm": 55}, "permittivity_at_633_nm": {"ε1": 1.7, "ε2": 23}, "interband_ε2": {"0.5 eV": 53, "0.75 eV": 43, "1 eV": 39, "1.25 eV": 32, "1.5 eV": 25, "2 eV": 22, "3 eV": 17, "5 eV": 11}, "colour_CIELAB": {"L*": 77, "a*": 2, "b*": 4, "C*": 4}, "sunlight_absorbed_by_an_opaque_piece_percent": 44, "daylight_through_a_10_nm_film_percent": 23, "width_of_hyperbolic_range_eV": 0.0, "absorption_of_a_small_sphere_in_water_um2_per_um3": {"400 to 700 nm": 13, "700 to 1350 nm": 4.8}, "mean_interband_ε2_from_800_to_2500_nm": 37}, "structure": {"cell": {"a": 3.174, "b": 3.385, "c": 14.23}, "sites": [["Zr", "2a", 0, 0, 0], ["Nb", "4j", 0.5, 0, 0.1862], ["B", "4i", 0, 0, 0.4343], ["B", "4j", 0.5, 0, 0.366]], "relaxed_in": "r²SCAN", "starting_structure": "a calculated one, made by putting other elements into a structure from the Materials Project or the Crystallography Open Database and relaxing it with the learned potential PET-OMat"}, "ground_state": {"method": "r²SCAN", "program": "dft", "energy_above_hull_meV_per_atom": 24, "magnetic_order": "none"}, "notes_on_the_results": {"notes": ["The free electrons' plasma energy is 4.01 eV (4.3 along a, 3.9 along b and 3.8 along c). The plasmon is given for light polarised along a, where the crystal conducts best. That polarisation's ε₁ first rises through zero at 1.69 eV, but with an ε₂ of 21 that is too damped to count as a plasmon. The lowest zero that is sharp, or has little loss, is the plasmon at 21.81 eV.", "For light polarised along a, the ε₂ of the transitions between bands is already over 1 at 0.3 eV, the lowest energy that is looked at, so no onset is given. A clear window, in which it stays under 1 just above the plasmon, is looked for only where the plasmon lies under 5 eV.", "At 633 nm, depending on the polarisation, it reflects 53% along a, 56% along b and 56% along c, a contrast of 3 points.", "The absorption of a small sphere of it in water has no strong, clear peak between 0.5 and 5 eV, but rises to 42 μm² per μm³ by 5 eV. The sphere's plasmon needs ε₁ near −3.5 and a small ε₂.", "From 4.54 eV to 6.77 eV, ε₁ is negative for one polarisation and positive for another, and that is the widest of several such stretches. But to count as hyperbolic it has to be larger in size than ε₂ in both, and no such range is 0.05 eV wide. Within that stretch it comes nearest at 6.56 eV, where ε is 1.2 + 8.9i along a, −1.8 + 8.0i along b and −0.44 + 8.6i along c."]}, "run_times": {"this_property": ["r²SCAN single point with independent-particle optics (7 atoms, 800 k-points, 400-point k-mesh for the optics, 67 bands, k·p interpolation between the k-points): 41 s on 4 vCPUs (AMD EPYC)."]}}